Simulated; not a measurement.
{"formula": "K2EuO3", "space_group": "C2/c", "property": "Mössbauer parameters", "of": {"nucleus": "151Eu"}, "method": {"name": "r²SCAN", "program": "dft", "known_error": "In our tests its isomer shifts missed 26 measured ones by 1.3 mm/s on average, of a range of 14."}, "notes": ["The parameters are for atoms at rest. Velocities are for the γ ray of 21.54 keV. The coupling is eQVzz, for the ground level's tabulated quadrupole moment Q of +903 mb (Stone, IAEA, INDC(NDS)-0833, 2021). A site's number counts its element's sites in the structure's order.", "The isomer shift is against EuF₃, from the density at the nucleus by a straight line that is fitted to the measured shifts of 26 sites. It spreads the shifts of Eu(II) about half as widely again as they are measured. For Eu(III) it has held only in oxides and a fluoride. Beside Cl and Br, r²SCAN left that ion partly divalent, and its shift 4 mm/s too low. We haven't compared this nucleus's calculated couplings with measured ones.", "Spin–orbit coupling is left out, which can move the gradients at and beside Eu. In our tests it moved some heavy elements' by next to nothing, and Bi's in Bi₂Se₃ by over half.", "The gradients are those of the magnetic state, whose order, uneven filling of the orbitals or slight distortion can give a site a gradient or an asymmetry that the structure's symmetry forbids.", "The remaining notes are on the crystal's structure and ground state.", "r²SCAN puts Eu's filled 4f levels too high, which narrows the gap of a compound of divalent Eu or closes it, and its volume can be 5% too small. It also binds trivalent Eu too weakly, by about 0.6 eV for each Eu atom beyond its usual error, in our test against measurement.", "Beside the open 4f shell of trivalent Ce, Eu or Yb, the gap in r²SCAN usually opens at the 4f levels, and was 4 to 8 times too narrow in our tests on five oxides.", "r²SCAN can choose the wrong magnetic order, or give one to a crystal that really has none."], "caution": "The crystal's structure or ground state is in some doubt; see the notes after the results.", "structure": {"cell": {"a": 6.217, "b": 10.786, "c": 12.503, "beta": 99.67}, "sites": [["K", "4c", 0.25, 0.25, 0], ["K", "4e", 0, 0.5862, 0.25], ["K", "8f", 0.2329, 0.4226, 0.5], ["Eu", "4e", 0, 0.2535, 0.25], ["Eu", "4e", 0, 0.9202, 0.25], ["O", "8f", 0.0832, 0.0824, 0.1521], ["O", "8f", 0.1588, 0.2225, 0.6519], ["O", "8f", 0.1526, 0.3936, 0.1515]], "relaxed_in": "r²SCAN", "starting_structure": "a guess, made by putting other elements into another crystal's structure, and relaxing or resizing it with learned potentials"}, "values": {"sites": {"Eu1": {"isomer_shift_mm_per_s": 5.6, "quadrupole_coupling_mm_per_s": null}, "Eu2": {"isomer_shift_mm_per_s": 5.5, "quadrupole_coupling_mm_per_s": null}}, "mean_isomer_shift_mm_per_s": 5.6}, "ground_state": {"method": "r²SCAN", "program": "dft", "energy_above_hull_meV_per_atom": 49, "magnetic_order": "ferromagnetic", "kind_of_order_is_decided_in_this_method": false}, "notes_on_the_results": {"notes": ["At Eu1 the calculation gives a quadrupole coupling eQVzz of +15.99 mm/s, from Vzz = +12.7 at 55° to its shortest bond (to O) and η = 0.37, with Vzz in 10²¹ V/m².", "At Eu2 the calculation gives a quadrupole coupling eQVzz of +15.84 mm/s, from Vzz = +12.6 at 56° to its shortest bond (to O) and η = 0.23, with Vzz in 10²¹ V/m².", "No quadrupole coupling is given as a value, since the f shell isn't half full, and this calculation can't be relied on for which of its orbitals are filled.", "No hyperfine field is given, since in our tests at Eu and Gd its contact part was 3 to 8 times the whole measured field.", "The remaining notes are on the crystal's structure and ground state.", "Its Eu has a moment of about 6 μB, which marks it as trivalent, or nearly so. The real trivalent ion has no moment in its ground state, since its orbital moment, which is left out here, cancels its spin. r²SCAN also puts its one empty majority-spin 4f level at or just above the Fermi level, which closes any real gap or makes it far too narrow.", "The magnetic order is undecided, since the lowest states are too close to rank with confidence."]}, "run_times": {"this_property": ["r²SCAN single point with electric field gradients (24 atoms, 96 k-points, spin-polarised): 92 s on 16 vCPUs (Intel Xeon)."]}}